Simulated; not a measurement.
{"formula": "NbN", "space_group": "Fm-3m", "property": "dilute substitutional solute", "of": {"solute": "Pt"}, "method": {"name": "r²SCAN supercell, relaxed in a fixed cell and corrected for its strain", "program": "dft", "known_error": "In pure non-magnetic metals, plain r²SCAN missed 22 measured heats of solution by 0.13 eV on average and up to 0.5, 32 changes of volume by 0.6 Å³ and up to 3.8, with transition metals' the worst, and 18 bindings with a vacancy by 0.07 eV and up to 0.2, and all three heats at saturation were 0.3 to 0.7 eV too high; no compound was checked."}, "notes": ["One atom of Pt took the place of one of N or Nb in a supercell of 54 atoms that repeats every 9.4 Å, and the atoms were relaxed in the fixed cell. Each of two unlike sites was calculated.", "No site between the atoms was calculated. Each relaxation kept its starting symmetry, so a lower form with less would have been missed. Zero-point motion and the entropy of vibrations are left out.", "The remaining notes are on the crystal's structure and ground state.", "A real form can lie above another if it is made at high pressure or temperature. DFT can also misrank two forms, as r²SCAN puts rutile above anatase, and hcp Co above bcc."], "caution": "Some of these results are doubtful; see the notes after them.", "values": {"replaces": "N", "heat_of_solution_from_its_element_eV": 2.67, "chemical_potential_of_the_replaced_atom_for_that_heat_from_its_element_eV": -1.78, "heat_of_solution_at_saturation_eV": 3.48, "change_of_volume_Å3_per_solute_atom": 15.9, "strongest_binding_with_a_neighbouring_vacancy_that_is_not_rare_at_that_chemical_potential_eV": null}, "structure": {"cell": {"a": 4.411}, "sites": [["Nb", "4a", 0, 0, 0], ["N", "4b", 0.5, 0.5, 0.5]], "relaxed_in": "r²SCAN", "starting_structure": "a measured one from the Crystallography Open Database"}, "ground_state": {"method": "r²SCAN", "program": "dft", "energy_above_hull_meV_per_atom": 231, "magnetic_order": "none"}, "notes_on_the_results": {"notes": ["With a vacancy of N at 3.12 Å, a check fails. The crystal itself has a lower form, into which the defect lets it relax. With the atom put back, the supercell of 54 atoms relaxes to 26 meV per atom under the crystal, or 1.39 eV in all. There Nb has moved furthest, by 0.23 Å, and to within 0.1 Å the space group is Imm2. The electrons or holes that it frees crowd the bands of so small a supercell, which can make its energy far too high. So any figure below for the binding energy is only as calculated, and doesn't count as a value.", "Its heat of solution on N is 2.67 eV, counted from fcc Pt (space group Fm-3m). That is for the growth of the host that favours the solute most, with a chemical potential, counted from the element at 0 K, of −1.78 eV for N, in equilibrium with solid Nb₂N from the Materials Project. It would be 4.71 eV on Nb, in the growth that favours each. At saturation the heat on N is 3.48 eV, with chemical potentials, counted from the elements at 0 K, of −0.81 eV for Pt and −1.78 eV for N, in equilibrium with solid Nb₂N from the Materials Project and solid NbPt₂ from the Materials Project. The higher that is, the less dissolves. The host lies 128 meV per atom above its competing phases, which set the chemical potentials. Its own atoms' are on average that much higher, and one element's may be several times that, which would shift the heats.", "Relaxing moves the nearest atoms: 6 Nb by 0.28 Å outwards on average. By the cell's stress and the host's bulk modulus, each atom of Pt would swell the crystal by 15.9 Å³, or 148% of a mean atom's volume. For the fixed cell's strain, 0.29 eV has been taken off its energy there. For so large a misfit, larger cells changed the heats by up to 0.2 eV in our tests. The Pt has next to no moment.", "Its binding energy with a vacancy of N at 3.12 Å is −1.23 eV, so they repel. There the Pt, which is on N, moves 0.32 Å towards the empty site. With other neighbours it is 0.51 eV for Nb at 2.21 Å. Each is counted from the solute and the vacancy in cells of their own, with every cell corrected for its strain. With the vacancy of Nb at 2.21 Å, the Pt has gone 46% of the way to that site, and the pair might part more easily by leaving it there. A lone vacancy takes −1.14 eV on N and −0.74 eV on Nb, in the growth for which the heat of solution is given. A kind that takes over 0.3 eV more than the cheapest is rare, and its binding doesn't count.", "With a vacancy of Nb at 2.21 Å, a check fails. The crystal itself has a lower form, into which the defect lets it relax. With the atom put back, the supercell of 54 atoms relaxes to 21 meV per atom under the crystal, or 1.16 eV in all. There N has moved furthest, by 0.24 Å, and to within 0.1 Å the space group is I4mm. That bears on no value, but does on any figure above for that site or pair.", "The remaining notes are on the crystal's structure and ground state.", "The crystal lies 231 meV per atom above another structure of this formula, one built by analogy with a form of TaN, in space group P-62m.", "Another structure of this formula, one from the Materials Project in space group P-6m2, lies 225 meV per atom below the crystal."]}, "run_times": {"this_property": ["Choice of a supercell: 3 s on 16 vCPUs (AMD EPYC).", "r²SCAN single point, 5 runs: from 5 s (2 atoms, 18×18×18 k-mesh) to 57 s (53 atoms, 6×6×6 k-mesh) on 4 vCPUs, summing to 1.8 min.", "r²SCAN single point, 14 runs: from 14 s (54 atoms, 3×3×3 k-mesh, spin-polarised) to 87 s (54 atoms, 6×6×6 k-mesh) on 16 vCPUs (AMD EPYC), summing to 9.1 min.", "r²SCAN relaxation in a fixed cell, 10 runs (3×3×3 k-mesh): from 9 s (54 atoms, 4 steps) to 83 s (53 atoms, 11 steps) on 16 vCPUs, summing to 5.4 min.", "r²SCAN relaxation in a fixed cell (53 atoms, 3×3×3 k-mesh, 8 steps): 3 s on one H100 GPU.", "r²SCAN relaxation in a fixed cell (54 atoms, 3×3×3 k-mesh, 4 steps): 23 s on 4 vCPUs (AMD EPYC 9R45).", "Together these used 4.0 vCPU-hours and 3 s of an H100.", "Its runs, timed or not, include those on the perfect crystal, but not any shared ones behind its elements' energies and its competing phases."]}}